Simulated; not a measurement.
{"material": "Pm-3m VIr₃(111) on P6₃/mmc Os(0001)", "family": "joints between two conductors", "design": {"substrate": "Os", "film": "VIr3", "fit": 1}, "method": "One abrupt interface between two stoichiometric slabs in vacuum, at 0 K, with the film strained to the substrate. Indices are on the axes of each space group's standard setting. Each crystal was relaxed beforehand in r²SCAN+rVV10 in VASP. The learned potential PET-MAD ranked its faces and endings, and with D3 chose the arrangement, and but for magnetic metals and some other magnets set the film's thinning and inner displacements and each slab's far face, which DFT holds as they are. r²SCAN+rVV10 in our DFT code (PAW, 480 eV, dipole correction) relaxed up to 6 Å on each side of the interface, and the same atoms of each slab alone, for up to three pairs of endings. The values are those of the pair with the highest work of separation less the cost of its two cuts, which is the potential's less what the bare slabs gain in DFT.", "check_against_measurements": {"summary": "The works were compared with published values for 30 pairs. The 6 pairs of solid elements, whose values rest on estimated surface energies, were 0.27 J/m² off (root mean square), but the 24 of a metal on a carbide, nitride or boride, mostly measured as liquid drops and then raised by 28% (the median by which the solid metals' calculated surface energies exceed their liquids' measured surface tensions), were 1.3 J/m² too high on average, and their differences hardly beat predicting none (1.15 against 1.26 J/m²). The work functions of 41 faces, nearly all of elements, were 0.31 eV off, and 0.11 eV too low on average. Works between other compounds, and the distance, are unchecked. About a fifth of the library was added after this comparison: most of its magnets, ordered alloys and semimetals, every crystal of over 24 atoms, and those with Pr, Nd or a noble gas.", "properties": {"work of separation": {"bar": "missed, with an error in a change of 1.18 J/m², against a bar of 0.45 and 1.44 for predicting no change", "least_change_taken_as_resolved": "1.45 J/m²"}, "contact potential": {"bar": "missed, with an error in a change of 0.41 eV, against a bar of 0.30 and 0.82 for predicting no change", "least_change_taken_as_resolved": "0.45 eV"}}}, "warnings": ["Nothing tests how far the two crystals would react in time, or whether this interface could be grown. Other faces, endings or oxygen contents can give very different values."], "substrate": {"formula": "Os", "space_group": "P6_3/mmc", "lattice_lengths_A": [2.728, 2.728, 4.315], "face": "(0001)", "cells_in_the_ending": 1, "outer_planes_before_relaxing": "Os, Os at 2.2 Å", "bare_work_function_eV": 5.46}, "film": {"formula": "VIr3", "space_group": "Pm-3m", "lattice_lengths_A": [3.8, 3.8, 3.8], "face": "(111)", "cells_in_the_ending": 1, "outer_planes_before_relaxing": "VIr₃, VIr₃ at 2.2 Å", "on_the_relaxed_bare_face": "each element's outermost atom lies at a depth of 0.0 Å for Ir and 0.1 Å for V", "note": "The lattice lengths are the unstrained crystal's, and the bare levels the strained film's.", "bare_work_function_eV": 5.43}, "fit": "1 cell of VIr₃(111) on 4 of Os(0001), with [01-1] along [11-20], in 25.8 Å² and 48 atoms; the film is strained by +1.6% and +1.6% in the plane and −0.4% along its normal", "values": {"work_of_separation_J_per_m2": 6.61, "shortest_distance_across_A": 2.66, "contact_potential_eV": -0.03}, "standard_errors": {}, "definitions": {"work_of_separation_J_per_m2": "The energy to part the interface into two relaxed slabs, with the film still strained.", "shortest_distance_across_A": "The shortest distance between an atom of the substrate and one of the film.", "contact_potential_eV": "The film's work function less the substrate's, on the bare faces that join."}, "search": ["the learned potential PET-MAD, with D3's dispersion, relaxed 32 placings, and has a work of separation of 6.79 J/m² for this one", "Os ends, before relaxing and in one cell of its face, in Os, Os at 2.2 Å", "VIr₃ ends, before relaxing and in one cell of its face, in VIr₃, VIr₃ at 2.2 Å"], "other_endings": [], "bonding": "shortest distance across 2.66 Å (Ir–Os, the film's atom first); contacts within 1.17 times their covalent radii and 0.7 Å of both atoms' shortest: Ir–Os 34.9 per nm² at 2.66–2.69 Å, V–Os 11.6 per nm² at 2.66–2.67 Å", "structure": {"cell_A": [[5.457, 0.0, 0.0], [-2.728, 4.726, 0.0], [0.0, 0.0, 38.4]], "symbols": "Os Os Os Os Os Os Os Os Os Os Os Os Os Os Os Os Os Os Os Os Os Os Os Os V Ir Ir Ir V Ir Ir Ir V Ir Ir Ir V Ir Ir Ir V Ir Ir Ir V Ir Ir Ir", "substrate_atoms": 24, "positions_from_the_learned_potential_A": [[0.0, 1.58, 7.33], [1.37, 0.79, 9.42], [0.0, 1.58, 11.6], [1.36, 0.79, 13.75], [-0.0, 1.57, 15.92], [1.35, 0.79, 18.06], [-1.36, 3.94, 7.33], [0.0, 3.15, 9.42], [-1.36, 3.94, 11.6], [0.0, 3.15, 13.75], [-1.37, 3.94, 15.91], [-0.0, 3.14, 18.06], [2.73, 1.58, 7.33], [4.1, 0.79, 9.42], [2.73, 1.58, 11.6], [4.09, 0.79, 13.75], [2.73, 1.58, 15.92], [4.1, 0.79, 18.06], [1.37, 3.94, 7.33], [2.73, 3.15, 9.42], [1.36, 3.94, 11.6], [2.73, 3.15, 13.75], [1.37, 3.94, 15.91], [2.73, 3.15, 18.07], [0.0, 4.72, 31.0], [2.73, 4.68, 31.07], [1.4, 2.38, 31.07], [4.06, 2.38, 31.07], [2.73, 3.14, 29.04], [-0.0, 3.14, 28.95], [4.1, 0.78, 28.96], [1.36, 0.79, 28.95], [0.0, 1.57, 26.71], [2.73, 1.57, 26.77], [-1.36, 3.94, 26.77], [1.36, 3.94, 26.77], [0.0, 4.72, 24.62], [0.0, 0.0, 24.59], [1.36, 2.36, 24.59], [4.09, 2.36, 24.59], [2.72, 3.14, 22.38], [0.0, 3.15, 22.41], [4.09, 0.79, 22.4], [1.36, 0.78, 22.41], [0.0, 1.57, 20.23], [2.73, 1.58, 20.23], [-1.38, 3.93, 20.23], [1.37, 3.93, 20.23]], "relaxed_positions_A": [[0.0, 1.58, 7.33], [1.37, 0.79, 9.42], [0.0, 1.58, 11.6], [1.34, 0.8, 13.77], [-0.0, 1.58, 15.92], [1.34, 0.8, 18.04], [-1.36, 3.94, 7.33], [0.0, 3.15, 9.42], [-1.36, 3.94, 11.6], [-0.01, 3.16, 13.77], [-1.38, 3.94, 15.92], [-0.01, 3.15, 18.05], [2.73, 1.58, 7.33], [4.1, 0.79, 9.42], [2.73, 1.58, 11.6], [4.08, 0.8, 13.77], [2.72, 1.59, 15.92], [4.09, 0.8, 18.05], [1.37, 3.94, 7.33], [2.73, 3.15, 9.42], [1.36, 3.94, 11.6], [2.71, 3.16, 13.77], [1.37, 3.94, 15.91], [2.72, 3.16, 18.05], [0.0, 4.73, 30.97], [2.73, 4.68, 31.04], [1.4, 2.39, 31.04], [4.05, 2.38, 31.04], [2.72, 3.15, 29.01], [-0.0, 3.14, 28.92], [4.09, 0.79, 28.93], [1.36, 0.79, 28.92], [0.0, 1.58, 26.68], [2.72, 1.57, 26.74], [-1.36, 3.94, 26.74], [1.36, 3.94, 26.74], [-0.0, 4.72, 24.6], [-0.0, 0.0, 24.55], [1.36, 2.37, 24.55], [4.09, 2.37, 24.55], [2.72, 3.15, 22.36], [-0.01, 3.16, 22.37], [4.08, 0.79, 22.37], [1.36, 0.79, 22.37], [-0.0, 1.58, 20.21], [2.72, 1.6, 20.21], [-1.38, 3.93, 20.21], [1.37, 3.94, 20.21]], "largest_force_eV_per_A": 0.024}, "run_times": ["structure search with the learned potential PET-MAD and D3 (48 atoms): 126 s on 16 vCPUs (AMD EPYC).", "r²SCAN+rVV10 relaxation of a slab in our DFT code, 3 runs (24 to 48 atoms): 38 to 162 s each on 16 vCPUs (Intel Xeon).", "r²SCAN+rVV10 single point of a slab in our DFT code, 3 runs (24 to 48 atoms): 27 to 372 s each on 16 vCPUs (Intel Xeon)."]}